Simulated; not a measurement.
{"material": "MgS₀.₀₆₂₅Se₀.₉₃₇₅/In₀.₅₆₂₅Ga₀.₄₃₇₅As on In₀.₅₆₂₅Ga₀.₄₃₇₅As(110)", "family": "junctions between semiconductors of different families", "design": {"substrate": "In0.5625Ga0.4375As", "face": "110", "first": "MgS0.0625Se0.9375", "second": "In0.5625Ga0.4375As"}, "junction": "MgS₀.₀₆₂₅Se₀.₉₃₇₅/In₀.₅₆₂₅Ga₀.₄₃₇₅As on In₀.₅₆₂₅Ga₀.₄₃₇₅As(110)", "substrate": "In0.5625Ga0.4375As", "face": "110", "method": "VASP. Each layer is strained to the substrate's lattice and relaxed in r²SCAN+rVV10. Its band edges are HSE06's, plus the shift that spin–orbit coupling gives the valence edge in r²SCAN. A superlattice of the two, relaxed in r²SCAN, lines them up. An alloy's conduction edge is the centre of its lowest unfolded valley. Its valence edge comes from the centre of its cell's three top levels, split again by the standard three-band formula, with its parents' calculated splitting under this strain and the cell's own strength of spin–orbit coupling.", "check_against_measurements": {"summary": "Against 14 measured junctions between families, the barrier for holes missed by 0.38 eV on average and by up to 0.75. Ten have germanium or its tin alloy as one side, six of them from one laboratory, and all ten steps came out too large in size. Only two join a III–V to a II–VI, and both came out about 0.2 eV too small. The other two, with silicon and copper chloride, came out 0.6 eV too small, and silicon-rich layers were left out of these rules after that was seen. Ten were measured on (001), where the offset depends on the interface's make-up, and all were calculated on (110). Barriers for electrons missed by 0.34 on average, their changes were no better than predicting none, and the gaps weren't scored.", "properties": {"barrier for holes": {"bar": "missed, with values 0.38 eV off on average against a bar of 0.34, though its error in a change is 0.17 where predicting no change has 0.49", "least_change_taken_as_resolved": "0.65 eV"}}, "failed": {"barrier for electrons": "an error in a change of 0.34 eV, against a bar of 0.17 and 0.33 for predicting no change"}}, "limits": "The atoms are at rest and the interfaces abrupt. Each layer is taken as coherent and uniform, whether or not it could be grown so. This method's gaps are mostly too small, by up to about 0.3 eV in cubic III–V compounds, 0.5 in cubic II–VI ones and 0.9 in ZnO, so it can close a narrow gap that is really open. Real interfaces between families mix and dope each other, which is left out. Against the centre of the top levels in cells of 256 atoms, in r²SCAN without spin–orbit coupling, an alloy's valence edge was mostly within 0.04 eV, but up to 0.12 too low in alloys of very unlike anions, whose highest, partly localised level lay up to 0.18 above it. The small cell also mixes the valleys, so the conduction edge can lie 0.3 eV above the cell's lowest level, and is then uncertain by about 0.1.", "definition": "A barrier is the step in energy that a carrier meets in passing from the first layer into the second, as the mean of the superlattice's two interfaces. For electrons it is the second layer's conduction edge less the first's, and for holes the first layer's valence edge less the second's.", "barriers_eV": {"HSE06": {"electrons": -1.044, "holes": -1.916}, "HSE06 with spin–orbit coupling": {"electrons": -1.044, "holes": -1.91}}, "alignment_as_calculated": "of type I, with both carriers in the second layer", "first_layer": {"material": "MgS0.0625Se0.9375", "cell": "one special quasirandom structure of 32 atoms", "unstrained_a_by_Vegards_law_A": 5.916, "mean_strain_in_plane_percent": -0.34, "strain_along_growth_axis_percent": 0.26, "mean_tensile_stress_in_plane_GPa": -0.3, "mean_bond_lengths_A": {"Mg–S": 2.472, "Mg–Se": 2.564}, "band_gap_eV": {"HSE06": 3.667, "HSE06 with spin–orbit coupling": 3.553}, "HSE06_valleys_above_conduction_edge_eV": {"Γ": [0.0], "X": [0.62, 0.62, 0.62], "Δ": [0.81, 0.81, 0.8], "L": [1.64, 1.64, 1.61, 1.61]}, "splitting_of_top_two_valence_bands_from_its_parents_under_this_strain_eV": 0.021, "small_cells_own_highest_level_above_the_valence_edge_eV": 0.0, "structure_before_relaxing": {"cell_A": [[8.338, 0.0, 0.0], [0.0, 11.792, 0.0], [0.0, 0.0, 8.384]], "symbols": ["Mg", "S", "Mg", "Se", "Mg", "Se", "Mg", "Se", "Mg", "Se", "Mg", "Se", "Mg", "Se", "Mg", "Se", "Mg", "Se", "Mg", "Se", "Mg", "Se", "Mg", "Se", "Mg", "Se", "Mg", "Se", "Mg", "Se", "Mg", "Se"], "positions_A": [[0.0, 0.0, 1.048], [0.0, 1.474, 3.144], [2.085, 2.948, 3.144], [2.085, 4.422, 1.048], [0.0, 0.0, 5.24], [0.0, 1.474, 7.336], [2.085, 2.948, 7.336], [2.085, 4.422, 5.24], [0.0, 5.896, 1.048], [0.0, 7.37, 3.144], [2.085, 8.844, 3.144], [2.085, 10.318, 1.048], [0.0, 5.896, 5.24], [0.0, 7.37, 7.336], [2.085, 8.844, 7.336], [2.085, 10.318, 5.24], [4.169, 0.0, 1.048], [4.169, 1.474, 3.144], [6.254, 2.948, 3.144], [6.254, 4.422, 1.048], [4.169, 0.0, 5.24], [4.169, 1.474, 7.336], [6.254, 2.948, 7.336], [6.254, 4.422, 5.24], [4.169, 5.896, 1.048], [4.169, 7.37, 3.144], [6.254, 8.844, 3.144], [6.254, 10.318, 1.048], [4.169, 5.896, 5.24], [4.169, 7.37, 7.336], [6.254, 8.844, 7.336], [6.254, 10.318, 5.24]]}, "structure_after_relaxing": {"cell_A": [[8.338, 0.0, 0.0], [0.0, 11.792, 0.0], [0.0, 0.0, 8.388]], "symbols": ["Mg", "S", "Mg", "Se", "Mg", "Se", "Mg", "Se", "Mg", "Se", "Mg", "Se", "Mg", "Se", "Mg", "Se", "Mg", "Se", "Mg", "Se", "Mg", "Se", "Mg", "Se", "Mg", "Se", "Mg", "Se", "Mg", "Se", "Mg", "Se"], "positions_A": [[0.0, 0.08, 1.108], [0.0, 1.472, 3.151], [2.015, 2.899, 3.157], [2.076, 4.388, 1.064], [-0.0, 0.042, 5.174], [-0.0, 1.462, 7.327], [2.082, 2.948, 7.336], [2.07, 4.408, 5.232], [-0.0, 5.88, 1.042], [-0.0, 7.365, 3.134], [2.086, 8.846, 3.142], [2.07, 10.346, 1.06], [0.0, 5.919, 5.244], [0.0, 7.372, 7.348], [2.082, 8.859, 7.35], [2.074, 10.326, 5.236], [4.169, 0.02, 1.054], [4.169, 1.49, 3.151], [6.323, 2.898, 3.156], [6.262, 4.388, 1.064], [4.169, 0.006, 5.237], [4.169, 1.473, 7.334], [6.256, 2.948, 7.336], [6.269, 4.408, 5.232], [4.169, 5.869, 1.05], [4.169, 7.359, 3.136], [6.253, 8.846, 3.142], [6.268, 10.346, 1.06], [4.17, 5.879, 5.229], [4.169, 7.359, 7.338], [6.256, 8.86, 7.351], [6.263, 10.326, 5.236]]}}, "second_layer": {"material": "In0.5625Ga0.4375As", "cell": "one special quasirandom structure of 32 atoms", "unstrained_a_by_Vegards_law_A": 5.896, "mean_strain_in_plane_percent": 0.0, "strain_along_growth_axis_percent": -0.07, "mean_tensile_stress_in_plane_GPa": -0.0, "mean_bond_lengths_A": {"Ga–As": 2.471, "In–As": 2.62}, "band_gap_eV": {"HSE06": 0.707, "HSE06 with spin–orbit coupling": 0.599}, "HSE06_valleys_above_conduction_edge_eV": {"Γ": [0.0], "L": [0.89, 0.89, 0.88, 0.88], "X": [1.39, 1.39, 1.28], "Δ": [1.43, 1.43, 1.33]}, "splitting_of_top_two_valence_bands_from_its_parents_under_this_strain_eV": 0.0, "small_cells_own_highest_level_above_the_valence_edge_eV": 0.019, "structure_before_relaxing": {"cell_A": [[8.338, 0.0, 0.0], [0.0, 11.792, 0.0], [0.0, 0.0, 8.338]], "symbols": ["In", "As", "In", "As", "In", "As", "Ga", "As", "In", "As", "In", "As", "In", "As", "In", "As", "In", "As", "Ga", "As", "Ga", "As", "Ga", "As", "Ga", "As", "In", "As", "Ga", "As", "Ga", "As"], "positions_A": [[0.0, 0.0, 1.042], [0.0, 1.474, 3.127], [2.085, 2.948, 3.127], [2.085, 4.422, 1.042], [0.0, 0.0, 5.211], [0.0, 1.474, 7.296], [2.085, 2.948, 7.296], [2.085, 4.422, 5.211], [0.0, 5.896, 1.042], [0.0, 7.37, 3.127], [2.085, 8.844, 3.127], [2.085, 10.318, 1.042], [0.0, 5.896, 5.211], [0.0, 7.37, 7.296], [2.085, 8.844, 7.296], [2.085, 10.318, 5.211], [4.169, 0.0, 1.042], [4.169, 1.474, 3.127], [6.254, 2.948, 3.127], [6.254, 4.422, 1.042], [4.169, 0.0, 5.211], [4.169, 1.474, 7.296], [6.254, 2.948, 7.296], [6.254, 4.422, 5.211], [4.169, 5.896, 1.042], [4.169, 7.37, 3.127], [6.254, 8.844, 3.127], [6.254, 10.318, 1.042], [4.169, 5.896, 5.211], [4.169, 7.37, 7.296], [6.254, 8.844, 7.296], [6.254, 10.318, 5.211]]}, "structure_after_relaxing": {"cell_A": [[8.338, 0.0, 0.0], [0.0, 11.792, 0.0], [0.0, 0.0, 8.332]], "symbols": ["In", "As", "In", "As", "In", "As", "Ga", "As", "In", "As", "In", "As", "In", "As", "In", "As", "In", "As", "Ga", "As", "Ga", "As", "Ga", "As", "Ga", "As", "In", "As", "Ga", "As", "Ga", "As"], "positions_A": [[-0.046, 0.06, 1.001], [-0.109, 1.59, 3.124], [2.134, 2.973, 3.14], [2.188, 4.422, 0.935], [-0.036, 0.057, 5.245], [0.004, 1.703, 7.287], [2.14, 2.991, 7.271], [2.179, 4.451, 5.31], [-0.037, 5.844, 1.0], [0.006, 7.347, 3.13], [2.151, 8.817, 3.149], [2.085, 10.347, 1.046], [-0.035, 5.849, 5.242], [-0.104, 7.462, 7.276], [2.142, 8.823, 7.271], [2.192, 10.438, 5.209], [4.201, 0.048, 1.009], [4.274, 1.445, 3.223], [6.196, 2.959, 3.143], [6.148, 4.311, 1.041], [4.207, 0.047, 5.25], [4.17, 1.558, 7.201], [6.204, 2.974, 7.272], [6.162, 4.34, 5.206], [4.207, 5.826, 1.006], [4.174, 7.142, 3.124], [6.196, 8.812, 3.146], [6.237, 10.228, 0.937], [4.208, 5.834, 5.241], [4.275, 7.258, 7.289], [6.197, 8.814, 7.274], [6.146, 10.318, 5.317]]}}, "superlattice_before_relaxing": {"cell_A": [[8.338, 0.0, 0.0], [0.0, 11.792, 0.0], [0.0, 0.0, 33.441]], "symbols": ["Mg", "S", "Mg", "Se", "Mg", "Se", "Mg", "Se", "Mg", "Se", "Mg", "Se", "Mg", "Se", "Mg", "Se", "Mg", "Se", "Mg", "Se", "Mg", "Se", "Mg", "Se", "Mg", "Se", "Mg", "Se", "Mg", "Se", "Mg", "Se", "Mg", "S", "Mg", "Se", "Mg", "Se", "Mg", "Se", "Mg", "Se", "Mg", "Se", "Mg", "Se", "Mg", "Se", "Mg", "Se", "Mg", "Se", "Mg", "Se", "Mg", "Se", "Mg", "Se", "Mg", "Se", "Mg", "Se", "Mg", "Se", "In", "As", "In", "As", "In", "As", "Ga", "As", "In", "As", "In", "As", "In", "As", "In", "As", "In", "As", "Ga", "As", "Ga", "As", "Ga", "As", "Ga", "As", "In", "As", "Ga", "As", "Ga", "As", "In", "As", "In", "As", "In", "As", "Ga", "As", "In", "As", "In", "As", "In", "As", "In", "As", "In", "As", "Ga", "As", "Ga", "As", "Ga", "As", "Ga", "As", "In", "As", "Ga", "As", "Ga", "As"], "positions_A": [[0.0, 0.08, 1.108], [0.0, 1.472, 3.151], [2.015, 2.899, 3.157], [2.076, 4.388, 1.064], [8.338, 0.042, 5.174], [8.338, 1.462, 7.327], [2.082, 2.948, 7.336], [2.07, 4.408, 5.232], [8.338, 5.88, 1.042], [8.338, 7.365, 3.134], [2.086, 8.846, 3.142], [2.07, 10.346, 1.06], [0.0, 5.919, 5.244], [0.0, 7.372, 7.348], [2.082, 8.859, 7.35], [2.074, 10.326, 5.236], [4.169, 0.02, 1.054], [4.169, 1.49, 3.151], [6.323, 2.898, 3.156], [6.262, 4.388, 1.064], [4.169, 0.006, 5.237], [4.169, 1.473, 7.334], [6.256, 2.948, 7.336], [6.269, 4.408, 5.232], [4.169, 5.869, 1.05], [4.169, 7.359, 3.136], [6.253, 8.846, 3.142], [6.268, 10.346, 1.06], [4.17, 5.879, 5.229], [4.169, 7.359, 7.338], [6.256, 8.86, 7.351], [6.263, 10.326, 5.236], [0.0, 0.08, 9.496], [0.0, 1.472, 11.539], [2.015, 2.899, 11.545], [2.076, 4.388, 9.452], [8.338, 0.042, 13.562], [8.338, 1.462, 15.715], [2.082, 2.948, 15.724], [2.07, 4.408, 13.62], [8.338, 5.88, 9.431], [8.338, 7.365, 11.522], [2.086, 8.846, 11.53], [2.07, 10.346, 9.448], [0.0, 5.919, 13.633], [0.0, 7.372, 15.736], [2.082, 8.859, 15.738], [2.074, 10.326, 13.624], [4.169, 0.02, 9.442], [4.169, 1.49, 11.539], [6.323, 2.898, 11.545], [6.262, 4.388, 9.452], [4.169, 0.006, 13.625], [4.169, 1.473, 15.722], [6.256, 2.948, 15.724], [6.269, 4.408, 13.62], [4.169, 5.869, 9.438], [4.169, 7.359, 11.524], [6.253, 8.846, 11.53], [6.268, 10.346, 9.448], [4.17, 5.879, 13.617], [4.169, 7.359, 15.726], [6.256, 8.86, 15.739], [6.263, 10.326, 13.624], [8.292, 0.06, 17.777], [8.229, 1.59, 19.9], [2.134, 2.973, 19.916], [2.188, 4.422, 17.711], [8.302, 0.057, 22.021], [0.004, 1.703, 24.063], [2.14, 2.991, 24.047], [2.179, 4.451, 22.087], [8.302, 5.844, 17.776], [0.006, 7.347, 19.906], [2.151, 8.817, 19.925], [2.085, 10.347, 17.822], [8.304, 5.849, 22.018], [8.234, 7.462, 24.052], [2.142, 8.823, 24.047], [2.192, 10.438, 21.985], [4.201, 0.048, 17.785], [4.274, 1.445, 19.999], [6.196, 2.959, 19.919], [6.148, 4.311, 17.818], [4.207, 0.047, 22.026], [4.17, 1.558, 23.978], [6.204, 2.974, 24.048], [6.162, 4.34, 21.982], [4.207, 5.826, 17.782], [4.174, 7.142, 19.901], [6.196, 8.812, 19.922], [6.237, 10.228, 17.713], [4.208, 5.834, 22.017], [4.275, 7.258, 24.065], [6.197, 8.814, 24.05], [6.146, 10.318, 22.094], [8.292, 0.06, 26.109], [8.229, 1.59, 28.232], [2.134, 2.973, 28.248], [2.188, 4.422, 26.044], [8.302, 0.057, 30.353], [0.004, 1.703, 32.396], [2.14, 2.991, 32.379], [2.179, 4.451, 30.419], [8.302, 5.844, 26.108], [0.006, 7.347, 28.239], [2.151, 8.817, 28.257], [2.085, 10.347, 26.154], [8.304, 5.849, 30.35], [8.234, 7.462, 32.384], [2.142, 8.823, 32.379], [2.192, 10.438, 30.318], [4.201, 0.048, 26.117], [4.274, 1.445, 28.331], [6.196, 2.959, 28.251], [6.148, 4.311, 26.15], [4.207, 0.047, 30.359], [4.17, 1.558, 32.31], [6.204, 2.974, 32.38], [6.162, 4.34, 30.315], [4.207, 5.826, 26.114], [4.174, 7.142, 28.233], [6.196, 8.812, 28.255], [6.237, 10.228, 26.045], [4.208, 5.834, 30.349], [4.275, 7.258, 32.397], [6.197, 8.814, 32.382], [6.146, 10.318, 30.426]]}, "superlattice_after_relaxing": {"cell_A": [[8.338, 0.0, 0.0], [0.0, 11.792, 0.0], [0.0, 0.0, 33.441]], "symbols": ["Mg", "S", "Mg", "Se", "Mg", "Se", "Mg", "Se", "Mg", "Se", "Mg", "Se", "Mg", "Se", "Mg", "Se", "Mg", "Se", "Mg", "Se", "Mg", "Se", "Mg", "Se", "Mg", "Se", "Mg", "Se", "Mg", "Se", "Mg", "Se", "Mg", "S", "Mg", "Se", "Mg", "Se", "Mg", "Se", "Mg", "Se", "Mg", "Se", "Mg", "Se", "Mg", "Se", "Mg", "Se", "Mg", "Se", "Mg", "Se", "Mg", "Se", "Mg", "Se", "Mg", "Se", "Mg", "Se", "Mg", "Se", "In", "As", "In", "As", "In", "As", "Ga", "As", "In", "As", "In", "As", "In", "As", "In", "As", "In", "As", "Ga", "As", "Ga", "As", "Ga", "As", "Ga", "As", "In", "As", "Ga", "As", "Ga", "As", "In", "As", "In", "As", "In", "As", "Ga", "As", "In", "As", "In", "As", "In", "As", "In", "As", "In", "As", "Ga", "As", "Ga", "As", "Ga", "As", "Ga", "As", "In", "As", "Ga", "As", "Ga", "As"], "positions_A": [[-0.024, 0.049, 1.112], [-0.009, 1.396, 3.178], [2.017, 2.801, 3.112], [2.085, 4.326, 1.016], [8.335, -0.035, 5.179], [8.335, 1.383, 7.318], [2.082, 2.862, 7.293], [2.076, 4.315, 5.186], [8.318, 5.832, 1.04], [8.336, 7.27, 3.159], [2.08, 8.751, 3.151], [2.07, 10.336, 1.134], [-0.001, 5.804, 5.242], [-0.002, 7.285, 7.32], [2.08, 8.771, 7.319], [2.07, 10.247, 5.225], [4.178, -0.011, 1.037], [4.172, 1.409, 3.159], [6.316, 2.806, 3.114], [6.252, 4.291, 0.992], [4.17, -0.089, 5.225], [4.17, 1.387, 7.312], [6.254, 2.867, 7.301], [6.259, 4.318, 5.189], [4.187, 5.822, 1.011], [4.167, 7.274, 3.126], [6.253, 8.752, 3.089], [6.25, 10.261, 0.992], [4.167, 5.798, 5.219], [4.169, 7.274, 7.325], [6.256, 8.775, 7.291], [6.265, 10.239, 5.179], [-0.003, -0.032, 9.462], [-0.002, 1.375, 11.488], [2.021, 2.791, 11.468], [2.077, 4.31, 9.4], [8.339, -0.046, 13.51], [8.333, 1.464, 15.605], [2.098, 2.928, 15.663], [2.077, 4.317, 13.52], [8.336, 5.798, 9.399], [8.336, 7.284, 11.478], [2.087, 8.756, 11.481], [2.071, 10.251, 9.409], [-0.001, 5.788, 13.55], [-0.003, 7.277, 15.629], [2.102, 8.748, 15.67], [2.073, 10.228, 13.565], [4.17, -0.083, 9.403], [4.169, 1.383, 11.495], [6.316, 2.796, 11.493], [6.26, 4.306, 9.416], [4.169, -0.107, 13.574], [4.174, 1.439, 15.624], [6.239, 2.94, 15.72], [6.26, 4.314, 13.56], [4.17, 5.792, 9.433], [4.17, 7.271, 11.534], [6.25, 8.758, 11.471], [6.265, 10.247, 9.391], [4.169, 5.777, 13.627], [4.179, 7.2, 15.805], [6.241, 8.746, 15.653], [6.266, 10.232, 13.557], [8.313, 0.027, 17.882], [8.233, 1.692, 19.898], [2.132, 3.081, 19.962], [2.186, 4.459, 17.741], [8.304, 0.159, 22.031], [0.004, 1.792, 24.088], [2.137, 3.086, 24.093], [2.177, 4.55, 22.135], [8.321, 5.846, 17.913], [0.007, 7.485, 19.927], [2.152, 8.958, 19.902], [2.088, 10.332, 17.693], [8.304, 5.957, 22.031], [8.234, 7.559, 24.08], [2.139, 8.924, 24.064], [2.192, 10.539, 21.997], [4.189, 0.023, 17.9], [4.269, 1.549, 20.023], [6.196, 3.073, 19.962], [6.141, 4.387, 17.88], [4.205, 0.152, 22.055], [4.171, 1.657, 24.012], [6.208, 3.07, 24.091], [6.166, 4.435, 22.03], [4.175, 5.836, 17.966], [4.167, 7.275, 19.967], [6.192, 8.944, 19.954], [6.246, 10.274, 17.712], [4.208, 5.932, 22.055], [4.275, 7.363, 24.092], [6.2, 8.917, 24.09], [6.146, 10.425, 22.136], [8.295, 0.157, 26.143], [8.232, 1.692, 28.267], [2.133, 3.079, 28.299], [2.19, 4.52, 26.087], [8.309, 0.173, 30.4], [0.006, 1.682, 32.529], [2.12, 2.961, 32.339], [2.18, 4.55, 30.483], [8.308, 5.948, 26.148], [0.013, 7.431, 28.298], [2.154, 8.912, 28.293], [2.085, 10.439, 26.183], [8.307, 5.969, 30.443], [8.231, 7.516, 32.534], [2.117, 8.866, 32.322], [2.195, 10.56, 30.342], [4.199, 0.145, 26.155], [4.275, 1.551, 28.365], [6.201, 3.065, 28.277], [6.153, 4.416, 26.181], [4.212, 0.176, 30.41], [4.176, 1.571, 32.427], [6.232, 2.946, 32.295], [6.169, 4.443, 30.338], [4.207, 5.926, 26.13], [4.175, 7.233, 28.241], [6.203, 8.9, 28.294], [6.238, 10.325, 26.089], [4.211, 5.949, 30.362], [4.277, 7.375, 32.374], [6.219, 8.869, 32.32], [6.157, 10.44, 30.441]]}, "run_times": ["r²SCAN+rVV10 relaxation of a strained layer in VASP, 2 runs (32 atoms): 1,887 to 3,082 s each on 16 vCPUs (AMD EPYC, Intel Xeon).", "r²SCAN and HSE06 levels of a strained layer in VASP, 2 runs (32 atoms): 1,451 to 2,349 s each on 16 vCPUs (AMD EPYC).", "r²SCAN levels of a strained layer, without and with spin–orbit coupling, in VASP, 2 runs (32 atoms): 447 to 903 s each on 16 vCPUs (AMD EPYC).", "r²SCAN relaxation of the superlattice in VASP (128 atoms): 2,200 s on 60 vCPUs (Intel Xeon)."]}